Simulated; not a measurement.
{"series": "Loss of NMe3 from MCl3(NMe3) as a neutral molecule, in the gas", "what_changes": "the central atom, M", "about": "These values are gathered from the members' own records, and the series may have further members that aren't given here. A pair of members is compared in the methods that have both. The methods disagree on it if two put it in opposite orders, each by more than any stated margin, and it's otherwise too close to tell if one is within that margin. Signs are counted likewise. A percentage is null where the mean size is within the margin. Agreement between methods doesn't show that they're right.", "quantities": [{"quantity": "the reaction's enthalpy at 298 K, in kJ/mol", "methods_and_checks": ["Single points, in Gaussian bases, on PBE0-D3(BJ) structures, with shared vibrational and spin–orbit terms. CCSD(T) is in a triple-zeta basis, with MP2's correction to quadruple zeta. A member may never have been made. The check that follows covers only the members that are marked as within it. On 25 measured binding enthalpies of neutral ligands (mostly CO on transition metals, and amines and ethers on group 13), ωB97M-V is off by a mean of 13 kJ/mol (12%), and misses the marks that were set beforehand."], "members": [{"member": "ScCl3(NMe3)", "ωB97M-V": 177.0, "PBE0-D3(BJ)": 173.9, "r²SCAN-D4": 171.5, "ωB97M(2)": 184.0, "CCSD(T)": 192.7}, {"member": "YCl3(NMe3)", "ωB97M-V": 166.7, "PBE0-D3(BJ)": 163.5, "r²SCAN-D4": 161.9, "ωB97M(2)": 170.3, "CCSD(T)": 173.7}, {"member": "LaCl3(NMe3)", "ωB97M-V": 140.7, "PBE0-D3(BJ)": 137.5, "r²SCAN-D4": 132.9, "ωB97M(2)": 145.4, "CCSD(T)": 148.1}, {"member": "BCl3(NMe3)", "note": "It's within the check.", "ωB97M-V": 131.6, "PBE0-D3(BJ)": 126.9, "r²SCAN-D4": 120.5, "ωB97M(2)": 135.9, "CCSD(T)": 137.2}, {"member": "AlCl3(NMe3)", "note": "It's within the check.", "ωB97M-V": 183.9, "PBE0-D3(BJ)": 181.2, "r²SCAN-D4": 179.4, "ωB97M(2)": 185.7, "CCSD(T)": 184.8}, {"member": "GaCl3(NMe3)", "note": "It's within the check.", "ωB97M-V": 161.5, "PBE0-D3(BJ)": 156.5, "r²SCAN-D4": 158.5, "ωB97M(2)": 166.1, "CCSD(T)": 167.6}, {"member": "InCl3(NMe3)", "note": "It's within the check.", "ωB97M-V": 151.2, "PBE0-D3(BJ)": 144.6, "r²SCAN-D4": 147.2, "ωB97M(2)": 155.2, "CCSD(T)": 156.0}, {"member": "SbCl3(NMe3)", "ωB97M-V": 59.3, "PBE0-D3(BJ)": 60.2, "r²SCAN-D4": 58.6, "ωB97M(2)": 60.8, "CCSD(T)": 61.8}], "agreement": {"margin": 4.0, "all methods": {"on_each_member's_sign": {"agree": 8, "disagree": 0}, "on_each_pair's_order": {"agree": 26, "disagree": 1, "too_close_to_tell": 1}}, "PBE0-D3(BJ) against ωB97M-V": {"on_each_member's_sign": {"agree": 8, "disagree": 0}, "on_each_pair's_order": {"agree": 28, "disagree": 0}, "mean_difference": -3.45, "mean_absolute_difference_as_percent_of_the_mean_size": 2.5, "mean_absolute_difference_in_changes_between_members_as_percent_of_their_mean_size": 5.8}, "r²SCAN-D4 against ωB97M-V": {"on_each_member's_sign": {"agree": 8, "disagree": 0}, "on_each_pair's_order": {"agree": 27, "disagree": 0, "too_close_to_tell": 1}, "mean_difference": -5.17, "mean_absolute_difference_as_percent_of_the_mean_size": 3.5, "mean_absolute_difference_in_changes_between_members_as_percent_of_their_mean_size": 8.6}, "ωB97M(2) against ωB97M-V": {"on_each_member's_sign": {"agree": 8, "disagree": 0}, "on_each_pair's_order": {"agree": 27, "disagree": 0, "too_close_to_tell": 1}, "mean_difference": 3.94, "mean_absolute_difference_as_percent_of_the_mean_size": 2.7, "mean_absolute_difference_in_changes_between_members_as_percent_of_their_mean_size": 4.7}, "CCSD(T) against ωB97M-V": {"on_each_member's_sign": {"agree": 8, "disagree": 0}, "on_each_pair's_order": {"agree": 27, "disagree": 1}, "mean_difference": 6.25, "mean_absolute_difference_as_percent_of_the_mean_size": 4.3, "mean_absolute_difference_in_changes_between_members_as_percent_of_their_mean_size": 11.4}}}, {"quantity": "the length of the bond that breaks, in Å", "methods_and_checks": ["Relaxed in PBE0-D3(BJ), in the DFT code. On 33 measured gas-phase bond lengths, PBE0-D3(BJ) is off by a mean of 0.009 Å (0.5%), and passes the marks that were set beforehand."], "members": [{"member": "ScCl3(NMe3)", "PBE0-D3(BJ)": 2.241}, {"member": "YCl3(NMe3)", "PBE0-D3(BJ)": 2.402}, {"member": "LaCl3(NMe3)", "PBE0-D3(BJ)": 2.572}, {"member": "BCl3(NMe3)", "PBE0-D3(BJ)": 1.648}, {"member": "AlCl3(NMe3)", "PBE0-D3(BJ)": 2.004}, {"member": "GaCl3(NMe3)", "PBE0-D3(BJ)": 2.059}, {"member": "InCl3(NMe3)", "PBE0-D3(BJ)": 2.278}, {"member": "SbCl3(NMe3)", "PBE0-D3(BJ)": 2.649}]}]}